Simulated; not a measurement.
{"formula": "MnVO3", "space_group": "P-1", "property": "effective masses", "method": {"name": "r²SCAN+U without spin–orbit coupling or phonons, as the bare bands' conductivity masses, averaged over each edge's carriers at 300 K", "program": "The DFT code and BoltzTraP2 26.3.1"}, "notes": ["A carrier's mass is the harmonic mean over directions.", "The distance to the next band is the least at one k-point, among the states within 0.1 eV of the edge.", "The moments are held in their order, which a real crystal may have lost at 300 K. Another order, even of nearly the same energy, can halve or double a heavy mass.", "These masses can depend strongly on the U, and with the same U two codes differed by a quarter in one of our tests. Real carriers in such a crystal may hop as small polarons, which are left out.", "The remaining notes are on the crystal's structure and ground state.", "In our tests on oxides, the gap in r²SCAN with a U missed measured ones by 0.5 eV on average, and was about as often too wide as too narrow.", "r²SCAN+U can choose the wrong magnetic order, or give one to a crystal that really has none.", "With a U, an order of the d orbitals can distort a crystal far more than it really does."], "caution": "Some of these results are doubtful; see the notes after them.", "structure": {"cell": {"a": 5.012, "b": 5.099, "c": 5.515, "alpha": 62.56, "beta": 64.61, "gamma": 61.57}, "sites": [["Mn", "2i", 0.1449, 0.1371, 0.08], ["V", "2i", 0.354, 0.3365, 0.4521], ["O", "2i", 0.0751, 0.4464, 0.2714], ["O", "2i", 0.2805, 0.9343, 0.7293], ["O", "2i", 0.4713, 0.7141, 0.2645]], "relaxed_in": "r²SCAN+U (U = 1.7 eV on Mn and 1 eV on V)", "starting_structure": "a calculated one from the Open Quantum Materials Database"}, "values": {"electron_mass_mₑ": 7.6, "electron_masses_by_direction_mₑ": {"at 12° from b": 3.9, "at 18° from [1−11]": 10, "at 21° from the normal to the bc plane": 24}, "electron_density_of_states_mass_mₑ": 13, "effective_density_of_conduction_states_at_300_K_per_cm3": 1.2e+21, "distance_to_the_next_conduction_band_of_its_spin_eV": 0.01, "hole_mass_mₑ": 11, "hole_masses_by_direction_mₑ": {"at 15° from [10−1]": 6.1, "at 20° from the normal to the ac plane": 15, "at 15° from [101]": 26}, "hole_density_of_states_mass_mₑ": 14, "effective_density_of_valence_states_at_300_K_per_cm3": 1.3e+21, "distance_to_the_next_valence_band_of_its_spin_eV": 0.0}, "ground_state": {"method": "r²SCAN+U", "program": "dft", "energy_above_hull_meV_per_atom": 13, "magnetic_order": "antiferromagnetic"}, "notes_on_the_results": {"notes": ["The gap of these bands, 1.38 eV, is well under HSE06's, 2.67, but HSE06 can overstate the gaps of such compounds, so either may be the nearer.", "The magnetic cell is twice as large as the crystal's primitive cell. That folds the bands, so the next band can be the same one, brought from another wavevector.", "The remaining notes are on the crystal's structure and ground state.", "The crystal's relaxation began in space group R-3 with 10 atoms in the primitive cell, and didn't keep that symmetry.", "The pattern of the opposed spins is in doubt, since the order that was lowest in rougher runs seems to lack a change of structure by which the ground state gained.", "Against the structure on which the magnetic orders were first compared, the lowest one's relaxation strains the crystal by up to 2.9% and shifts atoms by up to 0.08 Å."], "on_the_method": {"known_error": "We have no test on magnets or on bands as narrow as its electrons' and holes', whose masses depend strongly on the functional and the U, and whose real carriers often hop as small polarons."}}, "run_times": {"this_property": ["r²SCAN+U single point with band energies, 6 runs (20 atoms, 196 k-points, spin-polarised): from 22 s (bands at 2 k-points) to 74 s (bands at 304 k-points) on 16 vCPUs, summing to 4.5 min.", "BoltzTraP2, band interpolation and Boltzmann transport (20 atoms, 16 bands, 528 irreducible k-points): 17 s on 4 vCPUs (AMD EPYC).", "Together these used 73 vCPU-minutes."]}}